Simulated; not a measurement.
{"formula": "Y5Ge3", "space_group": "P6_3/mcm", "property": "lattice thermal conductivity", "of": {"temperature_K": 300}, "method": {"name": "the phonons' Boltzmann equation with three-phonon, four-phonon and isotope scattering but none by electrons, and wave-like tunnelling between branches, on forces from r²SCAN", "program": "The DFT code, phono3py 4.13 and FourPhonon 1.3, with our own scripts for the force constants", "known_error": "In our test on six metals, against the lattice's part in published calculations that have the electrons' scattering, three came within 15% and three were about 2 to 4 times too high, and four carbides and nitrides that we checked for their high values were 4 to 9 times too high."}, "notes": ["The conductivity is a mean over directions, for the perfect lattice as it is at 0 K, whether or not that survives to this temperature.", "The force constants were fitted to the forces in 54 randomly displaced supercells, without the long-range forces of Born charges, which need a gap.", "In r²SCAN the crystal has no gap, or one of under 0.1 eV. Heat that electrons carry, which is most of a good metal's, is left out, and so is their scattering of phonons. In our test, InAs, InSb and black phosphorus, whose calculated gaps are under 0.1 eV, came within 13% of their measured conductivities. Cu, TiC and θ-TaN came within 15% of the lattice's part in published calculations that have that scattering, but W was 4 times as high. Al was about 2 to 3.5 times as high as published even without it.", "The strongest bonds set the cubic forces' share, which says little of a loosely held atom.", "The carriers' medians are weighted by the heat that each mode carries, and that of the free path needn't be the product of the other two. These medians follow whichever modes still carry the heat, so more scattering can raise them.", "Branches are counted from the lowest at each wavevector.", "The phonons' mesh has 441 wavevectors, and a listed mode's share of the heat is that of all its equivalent wavevectors together. The modes nearest Γ also stand for the longer waves that the mesh misses, so their shares, and those of the lowest frequencies, depend on the mesh.", "Tunnelling between branches is in the conductivity, and is left out of the shares of the heat and of the medians. Tunnelling isn't calculated again for any figure in grains, with one isotope or without four-phonon scattering.", "The grains' walls are taken to scatter every phonon.", "The heat capacity and the diffusivity too are the vibrations' alone.", "The supercells' electrons are smeared by 0.2 eV, which weakens any anomaly that comes from the Fermi surface.", "Wavevectors q are in the reciprocal axes of the conventional cell."], "values": {"conductivity_W_per_m_K": 3.8, "conductivity_by_axis_W_per_m_K": {"a": 3.9, "b": 3.9, "c": 3.6}, "isotopically_pure_conductivity_W_per_m_K": 3.9, "conductivity_in_100_nm_grains_W_per_m_K": 2.8, "lattice_thermal_diffusivity_mm2_per_s": 2.4, "isochoric_heat_capacity_MJ_per_m3_K": 1.58, "heat_carriers": {"median_free_path_nm": 23, "median_speed_km_per_s": 2.7, "median_lifetime_ps": 8.8, "percent_of_heat_capacity_that_carries_half_the_heat": 1.7}, "frequency_below_which_heat_is_carried_cm-1": {"50%": 65, "90%": 141}, "percent_of_heat_by_frequency_cm-1": {"0 to 20": 5, "20 to 40": 24, "40 to 60": 14, "60 to 80": 19, "80 to 100": 11, "100 to 120": 10, "120 to 140": 7, "140 to 160": 7, "over 160": 3}, "percent_of_heat_by_branch": {"1": 13, "2": 20, "3": 13, "4": 2, "5": 12, "6": 2, "7 to 48": 37}, "modes_that_carry_the_most_heat": [{"branch": 3, "at": "q = (1/7, 0, 0)", "equivalent_wavevectors": 6, "frequency_cm-1": 36, "speed_km_per_s": 5.4, "lifetime_ps": 24, "percent_of_heat": 5.1}, {"branch": 2, "at": "q = (1/7, 0, 0)", "equivalent_wavevectors": 6, "frequency_cm-1": 22, "speed_km_per_s": 3.3, "lifetime_ps": 53, "percent_of_heat": 4.2}, {"branch": 2, "at": "q = (1/7, 0, 1/9)", "equivalent_wavevectors": 12, "frequency_cm-1": 28, "speed_km_per_s": 3.1, "lifetime_ps": 33, "percent_of_heat": 3.9}, {"branch": 1, "at": "q = (1/7, 0, 1/9)", "equivalent_wavevectors": 12, "frequency_cm-1": 26, "speed_km_per_s": 2.9, "lifetime_ps": 33, "percent_of_heat": 3.3}, {"branch": 1, "at": "q = (1/7, 0, 0)", "equivalent_wavevectors": 6, "frequency_cm-1": 19, "speed_km_per_s": 2.9, "lifetime_ps": 46, "percent_of_heat": 2.7}, {"branch": 5, "at": "q = (1/7, 1/7, 1/9)", "equivalent_wavevectors": 12, "frequency_cm-1": 65, "speed_km_per_s": 4.8, "lifetime_ps": 11, "percent_of_heat": 2.4}, {"branch": 5, "at": "q = (2/7, 0, 1/9)", "equivalent_wavevectors": 12, "frequency_cm-1": 73, "speed_km_per_s": 4.6, "lifetime_ps": 11, "percent_of_heat": 2.2}, {"branch": 5, "at": "q = (1/7, 1/7, 0)", "equivalent_wavevectors": 6, "frequency_cm-1": 61, "speed_km_per_s": 5.1, "lifetime_ps": 14, "percent_of_heat": 1.9}], "heat_capacity_weighted_anharmonic_linewidth_percent_of_frequency": 0.92, "cubic_forces_at_classical_thermal_displacements_percent_of_harmonic": 15, "four_phonon_percent_of_heat_carrying_phonons_scattering": 10, "tunnelling_percent_of_conductivity": 6}, "structure": {"cell": {"a": 8.496, "c": 6.442}, "sites": [["Y", "4d", "1/3", "2/3", 0], ["Y", "6g", 0.2429, 0, 0.25], ["Ge", "6g", 0.6069, 0, 0.25]], "relaxed_in": "r²SCAN", "starting_structure": "a calculated one from the Materials Project"}, "ground_state": {"method": "r²SCAN", "program": "dft", "energy_above_hull_meV_per_atom": 0, "magnetic_order": "none"}, "notes_on_the_results": {"notes": ["The conductivity would be 13% higher without four-phonon scattering, and 1% lower in the relaxation-time approximation.", "Our own correction for the longest sound waves, which phono3py's mesh samples poorly, gives 10% of the conductivity.", "A separate calculation of its harmonic spectrum, by frozen waves, found no imaginary mode at its own wavevectors."]}, "run_times": {"this_property": ["Drawing of randomly displaced supercells: 1 s on 4 vCPUs (Intel Xeon).", "r²SCAN single point, 58 runs: from 33 s (48 atoms, 18 k-points) to 17 min (80 atoms, 32 k-points) on 16 vCPUs, summing to 2.3 h.", "phono3py and FourPhonon, phonon Boltzmann transport with three-phonon scattering and randomly sampled four-phonon processes, after a fit of force constants to given forces (16 atoms, 441 three-phonon q-points): 96 s on 16 vCPUs (Intel Xeon).", "Together these used 38 vCPU-hours."]}}